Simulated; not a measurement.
{"formula": "BaSrTi2N4", "space_group": "P4mm", "property": "elastic stiffness", "method": {"name": "r²SCAN, from the stresses under strains of about 1% with the atoms relaxed, at 0 K", "program": "dft", "known_error": "In our tests of r²SCAN on semiconductors and insulators without moments, the bulk modulus was typically 6% from the measured one (167 crystals), and the shear modulus 4%, mostly too high (57)."}, "notes": ["The constants are the independent ones, in Voigt's notation, with x along a and y in the plane of a and b.", "The first three moduli are a polycrystal's, as Hill's means of Reuss's and Voigt's bounds, and they give the sound speeds and the Debye temperature. The hydrostatic bulk modulus is a single crystal's, in the limit of zero pressure. The minimum conductivity is Cahill's estimate of what vibrations alone would carry in the same solid fully disordered, at high temperature, and isn't the crystal's.", "An elastically stable crystal can still have unstable vibrations.", "The remaining notes are on the crystal's structure and ground state.", "The gap in r²SCAN is typically 20 to 30% too narrow, by our tests."], "caution": "Some of these results are doubtful; see the notes after them.", "values": {"bulk_modulus_GPa": 118, "shear_modulus_GPa": 52.5, "young_modulus_GPa": 137, "poisson_ratio": 0.31, "elastically_stable": true, "elastic_constants_GPa": {"C11": 196, "C12": 148, "C13": 70.0, "C33": 145, "C44": 44.9, "C66": 131}, "density_g_per_cm3": 5.12, "hydrostatic_bulk_modulus_GPa": 113, "bulk_modulus_bounds_GPa": [113, 124], "shear_modulus_bounds_GPa": [44.2, 60.7], "universal_anisotropy_index": 2.0, "bulk_over_shear_modulus": 2.26, "young_moduli_along_x_y_z_GPa": [80.6, 80.6, 117], "linear_compressibilities_along_x_y_z_per_TPa": [1.88, 1.88, 5.08], "longitudinal_sound_speed_km_per_s": 6.06, "transverse_sound_speed_km_per_s": 3.2, "mean_sound_speed_km_per_s": 3.58, "debye_temperature_K": 429, "minimum_lattice_thermal_conductivity_W_per_m_K": 1.1}, "structure": {"cell": {"a": 3.935, "c": 7.887}, "sites": [["Ba", "1a", 0, 0, 0], ["Sr", "1b", 0.5, 0.5, 0.3329], ["Ti", "1a", 0, 0, 0.5777], ["Ti", "1b", 0.5, 0.5, 0.743], ["N", "1a", 0, 0, 0.3464], ["N", "1b", 0.5, 0.5, 0.973], ["N", "2c", 0.5, 0, 0.6579]], "relaxed_in": "r²SCAN", "starting_structure": "a calculated one from the Open Quantum Materials Database"}, "ground_state": {"method": "r²SCAN", "program": "dft", "energy_above_hull_meV_per_atom": 14, "magnetic_order": "none"}, "notes_on_the_results": {"notes": ["The crystal is so anisotropic that its polycrystal's shear modulus, and what follows from that, is only a rough guide."]}, "run_times": {"this_property": ["r²SCAN relaxation in a fixed cell for the elastic constants, 5 runs (8 atoms, 144 k-points): from 17 s (3 steps) to 47 s (5 steps) on 4 vCPUs (AMD EPYC), summing to 3.2 min."]}}